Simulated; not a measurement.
{"formula": "C3H6F3O3SSe2", "space_group": "P-1", "property": "band gap", "method": {"name": "HSE06, without phonons or spin–orbit coupling, but for the values that name the coupling", "program": "dft", "known_error": ""}, "notes": ["Coordinates of k are in the reciprocal axes of the conventional cell."], "structure": {"cell": {"a": 7.173, "b": 7.363, "c": 9.65, "alpha": 76.43, "beta": 75.63, "gamma": 64.36}, "sites": [["C", "2i", 0.0919, 0.4931, 0.2891], ["C", "2i", 0.1732, 0.7815, 0.7989], ["C", "2i", 0.3649, 0.8337, 0.4322], ["H", "2i", 0.0741, 0.4735, 0.6979], ["H", "2i", 0.0674, 0.8585, 0.7208], ["H", "2i", 0.1178, 0.6148, 0.3161], ["H", "2i", 0.1768, 0.3464, 0.3488], ["H", "2i", 0.2564, 0.8718, 0.8056], ["H", "2i", 0.2807, 0.6289, 0.7773], ["O", "2i", 0.2622, 0.8776, 0.1833], ["O", "2i", 0.3681, 0.3101, 0.792], ["O", "2i", 0.4691, 0.0596, 0.2026], ["Se", "2i", 0.0089, 0.2351, 0.0159], ["Se", "2i", 0.2219, 0.4669, 0.0878], ["S", "2i", 0.4406, 0.8697, 0.2335], ["F", "2i", 0.206, 1.0033, 0.4749], ["F", "2i", 0.3008, 0.6801, 0.4768], ["F", "2i", 0.4753, 0.208, 0.5015]], "relaxed_in": "r²SCAN+rVV10", "starting_structure": "a measured one from the Crystallography Open Database"}, "values": {"band_gap_eV": 1.93, "gap_type": "direct", "valence_top_at": "zone-boundary point k = (0, 0, 0.5)", "conduction_bottom_at": "zone-boundary point k = (0, 0, 0.5)", "least_direct_gap_eV": 1.93, "band_gap_with_spin_orbit_eV": 1.94}, "ground_state": {"method": "r²SCAN+rVV10", "program": "dft", "energy_above_hull_meV_per_atom": 272, "band_gap_eV": 1.5, "magnetic_order": "none"}, "notes_on_the_results": {"notes": ["The conduction bands are as low at Γ, to within 0.01 eV.", "The gap with spin–orbit coupling is HSE06's, plus the 0.01 eV that the coupling adds to the gap in r²SCAN on this structure."]}, "run_times": {"this_property": ["HSE06 single point with band energies (36 atoms, 32 k-points, bands at 1 k-point): 45 s on 32 vCPUs (Intel Xeon).", "r²SCAN single point, 2 runs (36 atoms): 12 s (24 k-points) and 16 s (100 k-points) on 16 vCPUs.", "r²SCAN single point with band energies, 2 runs (36 atoms, 24 k-points): 18 s (bands at 44 k-points) and 20 s (bands at 113 k-points) on 16 vCPUs.", "r²SCAN+SOC single point with band energies (36 atoms, 24 k-points, with a search for the band edges over many further k-points): 17 s on 16 vCPUs (AMD EPYC).", "Together these used 46 vCPU-minutes.", "Of these, the runs added for a study of the band edges with spin–orbit coupling (methods run: r²SCAN, r²SCAN+SOC) used 22 vCPU-minutes.", "A calculation may also rest on runs that weren't added for it."]}}